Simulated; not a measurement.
{"formula": "Sr2SiO4", "space_group": "P2_1/c", "property": "core-level binding energy in X-ray photoemission", "of": {"line": "Si 2p3/2"}, "method": {"name": "HSE06 without the valence electrons' spin–orbit coupling, with a core electron taken out of one atom in a supercell of 56 atoms, and the valence electrons relaxed (ΔSCF)", "program": "dft", "known_error": "In our tests without moments, this calculation in HSE06 missed 25 measured lines of B to Ti by 0.45 eV on average, mostly on the low side."}, "notes": ["The hole leaves the supercell charged. The DFT code adds 0.72 eV for its periodic images, with the electrons' permittivity of 3.0 to 3.1 that it gives in r²SCAN.", "Counted from the valence band's top, an energy tells as much of that top as of the atom's charge, and a spectrum that is counted from the Fermi level would lie higher.", "The energies are the calculation's own, with no measured line to set their scale. In the supercell, the DFT code's search for a lower state of the electrons was off. Satellites, vibrations and surfaces are left out.", "The remaining notes are on the crystal's structure and ground state.", "The gap in r²SCAN is typically 20 to 30% too narrow, by our tests."], "values": {"binding_energy_from_the_valence_band_top_eV": 97.92, "counted_from": "the valence band's top"}, "structure": {"cell": {"a": 5.672, "b": 7.089, "c": 11.007, "beta": 117.84}, "sites": [["Sr", "4e", 0.0296, 0.0004, 0.3026], ["Sr", "4e", 0.3135, 0.1579, 0.0767], ["Si", "4e", 0.3394, 0.7212, 0.0812], ["O", "4e", 0.155, 0.6773, 0.6411], ["O", "4e", 0.2428, 0.6817, 0.4291], ["O", "4e", 0.2908, 0.0042, 0.5699], ["O", "4e", 0.3459, 0.2307, 0.8222]], "relaxed_in": "r²SCAN", "starting_structure": "a calculated one from the Materials Project"}, "ground_state": {"method": "r²SCAN", "program": "dft", "energy_above_hull_meV_per_atom": 0, "magnetic_order": "none"}, "notes_on_the_results": {"notes": ["The same calculation in plain r²SCAN gives 100.44 eV. Part of that difference is the core's own, and alike in all of the element's crystals."]}, "run_times": {"this_property": ["HSE06 single point (28 atoms, 16 k-points): 18 s on 16 vCPUs (AMD EPYC).", "r²SCAN DFPT permittivity and Born charges with their ground state (28 atoms, 24 k-points, further k-points of its own for the field's response): 14 s on 16 vCPUs (AMD EPYC).", "pydefect, image-charge correction: 1 s on 4 vCPUs (AMD EPYC).", "HSE06 ΔSCF core-level binding energy from a ground state and a spin-polarised core-hole run (56 atoms, 8 k-points): 22 min on 16 vCPUs (AMD EPYC).", "r²SCAN single point (28 atoms, 16 k-points): 26 s on 4 vCPUs (Intel Xeon).", "r²SCAN ΔSCF core-level binding energy from a ground state and a spin-polarised core-hole run (56 atoms, 8 k-points): 41 s on 16 vCPUs (AMD EPYC).", "Together these used 6.2 vCPU-hours."]}}